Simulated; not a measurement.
{"formula": "MgBeSe2", "space_group": "I-42d", "property": "point defect", "of": {"defect": "Se vacancy"}, "method": {"name": "HSE06 supercell at one k-point, with the atoms held where r²SCAN left them after a search in PBEsol, and corrected for its size", "program": "VASP 6.6.1, with our DFT code for the band gap and the permittivities, and pydefect 0.10.1 for the correction", "known_error": "Seven anion vacancies' levels were 0.5 eV from measured ones on average."}, "notes": ["Charges from +2 to −4 were calculated, in a supercell of 48 atoms whose images lie 10.4 Å apart. There, at one mean-value k-point, away from Γ, VASP relaxed 20 defect structures with PBEsol, and then, with r²SCAN, the best at each charge that the defect held. A relaxation stops, often at its first step in the second functional, once it is predicted to gain under 4 meV more in the first or 8 meV in the second, and that gain is counted. One that runs out of steps may have up to 50 meV left. The size correction (after Kumagai and Oba) uses a static permittivity of 7.5 to 7.7 by axis.", "Only the nearest neighbours are listed, so longer bonds may be left out.", "The remaining notes are on the crystal's structure and ground state.", "The gap in r²SCAN is typically 20 to 30% too narrow, by our tests."], "caution": "Some of these results are doubtful; see the notes after them.", "values": {"host_band_gap_eV": 3.65, "stable_charges": [2, 1, 0, -2], "further_charges_may_be_stable": true, "transition_levels": [{"charges": "+2/+1", "above_valence_band_eV": 1.89, "below_conduction_band_eV": 1.76}, {"charges": "+1/0", "above_valence_band_eV": 2.0, "below_conduction_band_eV": 1.65}, {"charges": "0/-2", "above_valence_band_eV": 3.65, "below_conduction_band_eV": 0.0}]}, "structure": {"cell": {"a": 5.644, "c": 10.715}, "sites": [["Mg", "4a", 0, 0, 0], ["Be", "4b", 0, 0, 0.5], ["Se", "8d", 0.2962, 0.25, 0.125]], "relaxed_in": "r²SCAN", "starting_structure": "a calculated one from the Alexandria database"}, "ground_state": {"method": "r²SCAN", "program": "our DFT code", "energy_above_hull_meV_per_atom": 44, "magnetic_order": "none"}, "notes_on_the_results": {"notes": ["VASP then ran HSE06 on five of the defect's structures and on the perfect cell, with the atoms held. Those are the states that were stable in r²SCAN or might become so, and the hybrid hasn't tested any other charge. The valence-band top is the perfect cell's highest level, moved by r²SCAN's step from its k-point to the true top, and the gap of 3.6 eV is HSE06's by our DFT code.", "As the Fermi level rises through the gap, the defect's charge goes from +2 to +1, then 0, then −2. (+2/+1) lies 1.89 eV above the valence-band top and 1.76 eV below the conduction-band bottom. (+1/0) lies 2.00 eV above the valence-band top and 1.65 eV below the conduction-band bottom. (0/−2) lies 3.65 eV above the valence-band top and 0.00 eV below the conduction-band bottom. It takes more than one electron at once, but there the charge −1 lies 0.04 eV higher, so near that a negative U isn't shown.", "Counting from the valence-band top, the study from r²SCAN's energies, in the same gap, has (+2/+1) at 1.77 eV; (+1/0) at 2.05 eV; (0/−2) at 3.63 eV.", "At a charge of +2, its 2 nearest Be (at first 2.26 Å away) move about 0.6 Å outwards, and its 2 nearest Mg (at first 2.57 Å away) move about 0.55 Å outwards. At a charge of +1, with one unpaired electron and 56% of the atoms' spin on two Mg and two Se, its 2 nearest Be (at first 2.26 Å away) move about 0.5 Å outwards, and its 2 nearest Mg (at first 2.57 Å away) move about 0.15 Å inwards. At a charge of 0, its 2 nearest Be (at first 2.26 Å away) move about 0.15 Å outwards, and its 2 nearest Mg (at first 2.57 Å away) move about 0.5 Å inwards. At a charge of −2, one Be atom nearby moves 1.1 Å, and then has 1 Be at 2.11 Å, 2 Se at 2.27 Å and 2 Mg at 2.89 to 3.02 Å, while one other Be atom moves 1.1 Å.", "That near the conduction-band bottom, and at so high a charge, (0/−2) may not lie in the gap at all, given the error of the correction for the cell's size.", "The charge +1 is stable by only 0.06 eV, which is within this method's error, so it may not be stable at all. HSE06 often makes so wide a gap too narrow, by a few tenths of an eV or, in the widest, by over 2 eV, so levels may lie further from one edge or both than is given, and one just inside the true gap may be missed."]}, "run_times": {"this_property": ["Our DFT code, r²SCAN single point (8 atoms, 75 k-points): 3 s on 4 vCPUs (Intel Xeon 6975P-C).", "Our DFT code, HSE06 single point with band energies (8 atoms, 32 k-points, bands at 1 k-point): 23 s on 16 vCPUs (AMD EPYC).", "Our DFT code, r²SCAN single point with band energies (8 atoms, 5×5×5 k-mesh, bands at 4 k-points): 10 s on 4 vCPUs (AMD EPYC).", "Our DFT code, r²SCAN DFPT Γ-point phonons, permittivity and Born charges with their ground state (8 atoms, 75 k-points, further k-points of its own for the field's response): 20 s on 16 vCPUs (AMD EPYC).", "pydefect, finite-size charge corrections, 26 runs: 2 to 4 s each on 4 vCPUs (AMD EPYC), summing to 71 s.", "Its runs, timed or not, include those on the perfect crystal, and the semilocal search for the defect's structures."]}}